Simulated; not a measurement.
{"formula": "SrAg2Si2", "space_group": "I4/mmm", "property": "surface energy and work function", "of": {"face": "(1 0 1)", "termination": "half a plane of Sr, with Ag at 1.01 Å beneath it as cut"}, "method": {"name": "r²SCAN on a slab", "program": "dft", "known_error": "In our r²SCAN tests, work functions were 0.2 eV too low on average and up to 0.7 (37 faces of 16 crystals), and five elements' mean surface energies within 21% of measurement; compounds' are untested."}, "notes": ["The surface stress is rough: in our test on one face of a metal, it went from 0.8 to 1.9 N/m with the mesh and the thickness.", "The cut leaves half of one plane on each side, and a face that ends in a whole plane can have very different values.", "The cut breaks 16.0 Sr–Ag (3.42 Å), 16.0 Sr–Si (3.31 Å), 8.0 Ag–Ag (3.10 Å) and 8.0 Ag–Si (2.64 Å) bonds per nm², for the two new faces together.", "The slab is bare and stoichiometric. A learned potential (PET-OMat) chose its cut and starting positions, from which r²SCAN relaxed it. A reconstruction may have been missed, and no other thickness was tried."], "values": {"surface_energy_J_per_m2": 1.0, "work_function_eV": 2.43, "tensile_surface_stress_averaged_over_directions_N_per_m": 0.5, "outer_atoms_move_out_from_slab_middle_A": {"Sr": -0.21}}, "structure": {"cell": {"a": 4.386, "c": 10.506}, "sites": [["Sr", "2a", 0, 0, 0], ["Ag", "4d", 0, 0.5, 0.25], ["Si", "4e", 0, 0, 0.3891]], "relaxed_in": "r²SCAN", "starting_structure": "a measured one from the Crystallography Open Database", "slab": {"atoms": 40, "thickness_A": 16.2, "surface_cell": {"a": 6.1, "b": 8.7, "gamma": 109.8}}}, "ground_state": {"method": "r²SCAN", "program": "dft", "energy_above_hull_meV_per_atom": 9, "magnetic_order": "none"}, "notes_on_the_results": {"notes": ["Another cut of this face gives 1.07 J/m², as the mean of its two sides."]}, "run_times": {"this_property": ["The learned potential PET-OMat, first guess at the structure, which DFT may not use (5 atoms): 8 s on 4 vCPUs (Intel Xeon).", "The learned potential PET-OMat, screening and relaxations of candidate slabs, 3 runs (at most 112 atoms): from 23 s (1 face) to 3.4 min (12 faces) on 16 vCPUs, summing to 4.3 min.", "r²SCAN relaxation in a fixed cell, 5 runs (cell with vacuum): from 13 s (15 atoms, 81 k-points, 4 steps) to 54 s (40 atoms, 30 k-points, 4 steps) on 16 vCPUs (AMD EPYC), summing to 3.0 min.", "r²SCAN single point, 6 runs: from 21 s (10 atoms, 1,053 k-points) to 85 s (40 atoms, 63 k-points, cell with vacuum) on 16 vCPUs (AMD EPYC), summing to 4.7 min.", "r²SCAN single point, 4 runs: from 14 s (5 atoms, 13×13×13 k-mesh) to 57 s (5 atoms, 2,025 k-points) on 4 vCPUs (AMD EPYC), summing to 2.5 min.", "Together these used 3.4 vCPU-hours.", "These runs were for 5 cuts of its faces together."]}}